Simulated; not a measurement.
{"formula": "AgZnScF6", "space_group": "P-31c", "property": "band gap", "method": {"name": "HSE06, without phonons or spin–orbit coupling, but for the values that name the coupling", "program": "dft", "known_error": "In our tests on ten ionic halides to which it gave 4 to 6 eV, HSE06 was 1.1 to 2.6 eV narrower than the measured band gap."}, "structure": {"cell": {"a": 5.444, "c": 10.007}, "sites": [["Ag", "2b", 0, 0, 0], ["Zn", "2c", "1/3", "2/3", 0.25], ["Sc", "2d", "2/3", "1/3", 0.25], ["F", "12i", 0.0014, 0.3727, 0.642]], "relaxed_in": "r²SCAN", "starting_structure": "a calculated one from the Alexandria database"}, "values": {"band_gap_eV": 4.75, "gap_type": "direct", "valence_top_at": "Γ", "conduction_bottom_at": "Γ", "least_direct_gap_eV": 4.75, "band_gap_with_spin_orbit_eV": 4.67}, "ground_state": {"method": "r²SCAN", "program": "dft", "energy_above_hull_meV_per_atom": 49, "band_gap_eV": 3.18, "magnetic_order": "none"}, "notes_on_the_results": {"notes": ["The valence bands are as high at M, to within 0.01 eV.", "The gap with spin–orbit coupling is HSE06's, less the 0.08 eV that the coupling takes from the gap in r²SCAN on this structure."]}, "run_times": {"this_property": ["HSE06 single point with band energies (18 atoms, 32 k-points, bands at 2 k-points): 25 s on 16 vCPUs (AMD EPYC).", "r²SCAN+SOC single point with band energies (18 atoms, 48 k-points, with a search for the band edges over many further k-points): 15 s on 16 vCPUs (AMD EPYC).", "Together these used 11 vCPU-minutes.", "Of these, the runs added for a study of the band edges with spin–orbit coupling (methods run: r²SCAN+SOC) used 4.0 vCPU-minutes.", "A calculation may also rest on runs that weren't added for it."]}}